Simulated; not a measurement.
{"formula": "Ba7Au3", "space_group": "P6_3mc", "property": "Bader charges", "method": {"name": "r²SCAN, with Bader's analysis of the density", "program": "our DFT code", "known_error": "In our tests on over 100 crystals, our DFT code's and VASP's mean charges of an element differed by 0.01 e in the median, and by about 0.3 e at most, in perchlorates, where our DFT code's match a calculation with all the electrons."}, "notes": ["Sites are numbered by element in the order of the structure's list, and are given only where an element's atoms differ by 0.05 e or more.", "A Bader charge is not an oxidation state: in a salt it's usually smaller, and in an alloy it also counts how the atoms share the space.", "Our own script averages the atoms' charges, and gives any maximum of the density on a bond between two like atoms of a non-metal or metalloid to those atoms.", "Electrons between the atoms, as in an electride, count as an atom's unless the density has a maximum there.", "The values leave out spin–orbit coupling."], "caution": "The crystal's structure or ground state is in some doubt; see the notes after the results.", "structure": {"cell": {"a": 11.622, "c": 7.676}, "sites": [["Ba", "2b", "1/3", "2/3", 0], ["Ba", "6c", 0.1233, 0.8767, 0.2033], ["Ba", "6c", 0.4579, 0.5421, 0.547], ["Au", "6c", 0.1888, 0.8112, 0.8031]], "relaxed_in": "r²SCAN", "starting_structure": "a calculated one from the Alexandria database"}, "values": {"mean_charges_e": {"Ba": 0.79, "Au": -1.79}, "charges_of_unlike_sites_e": {"Ba1": 0.8, "Ba2": 0.87, "Ba3": 0.7}, "mean_basin_volumes_Å3": {"Ba": 42.3, "Au": 49.7}, "electrons_outside_the_atoms_per_formula_unit": 0.13}, "ground_state": {"method": "r²SCAN", "program": "our DFT code", "energy_above_hull_meV_per_atom": 14, "magnetic_order": "none"}, "notes_on_the_results": {"notes": ["The density has maxima away from the nuclei, whose 0.13 electrons per formula unit belong to no atom.", "The remaining notes are on the crystal's structure and ground state.", "No moments are counted, by the atomic spheres and the net moment, but the run that gives the ground state's energy is spin-polarised, which the real crystal may not be. Its spin density's absolute value adds up to 0.11 μB per atom. Other results here may be for a state without spin."]}, "run_times": {"this_property": ["Our DFT code, r²SCAN single point with Bader charges (20 atoms, 175 k-points, spin-polarised): 19 min on 16 vCPUs (AMD EPYC)."]}}